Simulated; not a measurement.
{"formula": "Cs2IrI2Br4", "space_group": "I4/mmm", "property": "plasma frequency and Fermi velocity", "method": {"name": "r²SCAN+rVV10", "program": "Our DFT code and BoltzTraP2 26.3.1", "known_error": "In our tests on 28 metals, its plasma frequencies missed the measured ones by 13% in the median and were mostly too high, most of all in the magnets Fe and FeSn, at 1.7 and 2.6 times the measured."}, "notes": ["BoltzTraP2 interpolated the bands from 183 irreducible k-points. The sums over the Fermi surface are at 300 K, without spin–orbit coupling. The plasma frequency is Drude's, unscreened. All electrons are taken to have one mean free path λ, which isn't calculated. Correlations that make electrons heavier are left out.", "These are the figures of the magnetic order that is given, and can change much with that order.", "The remaining notes are on the crystal's structure and ground state.", "Without a U, r²SCAN+rVV10 can turn an insulating oxide or halide with moments into a metal.", "The magnetic orders were compared without spin–orbit coupling, which is strong on Ir, and can change which is lowest.", "r²SCAN+rVV10 can give a metal moments that are too large, or that the real one lacks, and can choose the wrong order."], "caution": "The crystal's structure or ground state is in some doubt; see the notes after the results.", "values": {"plasma_frequency_eV": 1.22, "rms_fermi_velocity_1e5_m_per_s": 1.91, "resistivity_times_mean_free_path_1e-16_ohm_m2": 66.5, "lowest_plasma_frequency_eV": 1.15, "highest_plasma_frequency_eV": 1.36, "resistivity_times_mean_free_path_along_best_axis_1e-16_ohm_m2": 53.2, "resistivity_times_mean_free_path_along_worst_axis_1e-16_ohm_m2": 76.0, "spin_polarisation_of_current_percent": -100}, "structure": {"cell": {"a": 7.958, "c": 9.858}, "sites": [["Cs", "4d", 0, 0.5, 0.25], ["Ir", "2a", 0, 0, 0], ["I", "4e", 0, 0, 0.2697], ["Br", "8h", 0.2224, 0.2224, 0]], "relaxed_in": "r²SCAN+rVV10", "starting_structure": "a calculated one from the Alexandria database"}, "ground_state": {"method": "r²SCAN+rVV10", "program": "our DFT code", "energy_above_hull_meV_per_atom": 21, "magnetic_order": "ferromagnetic"}, "repeats": [{"of": "a sum over the Fermi surface", "report": ["Fermi surface at 300 K, on the structure that our DFT code relaxed, by BoltzTraP2 on VASP's bands in r²SCAN+rVV10 without spin–orbit coupling.", "The plasma frequency is 1.15 eV in the ab plane and 1.35 along c, with a root mean square of 1.22. The root-mean-square velocity is 1.91 × 10⁵ m/s.", "With one mean free path for all electrons, the resistivity times that path is 76.3 × 10⁻¹⁶ Ω m² in the ab plane and 53.4 along c, with a harmonic mean of 66.8.", "The mean plasma frequency is 0.01 eV for the majority spin and 1.22 eV for the minority spin, which add in squares. In this sum the two have 0.00 and 0.54 states per eV and atom. With one relaxation time, the current's spin polarisation is 100%, in favour of the minority spin.", "Each run chooses its own uniform k-mesh, which here has 2,000 points, so part of any difference from another run may be the mesh's."], "run_times": {"this_calculation": ["BoltzTraP2, band interpolation and Boltzmann transport, 3 runs (9 atoms, 13 bands): from 3 s (36 irreducible k-points) to 3 s (183 irreducible k-points) on 4 vCPUs (AMD EPYC), summing to 9 s."]}}], "notes_on_the_results": {"notes": ["The plasma frequency is 1.15 eV in the ab plane and 1.36 along c, with a root mean square of 1.22.", "The resistivity times λ is 76.0 × 10⁻¹⁶ Ω m² in the ab plane and 53.2 along c, with a harmonic mean of 66.5.", "The mean plasma frequency is 0.01 eV for the majority spin and 1.22 eV for the minority spin, which add in squares. In these sums the two spins have 0.00 and 0.54 states per eV and atom. With one relaxation time, the current's spin polarisation is 100%, in favour of the minority spin.", "The remaining notes are on the crystal's structure and ground state.", "The Ir ions lie on a symmetry axis and, by a rough count from the net moment, may have their d level partly filled. Uniform strains that split it led to no clearly lower state, but no run started from a Jahn–Teller distortion that alternates from ion to ion. So r²SCAN+rVV10 could have missed a gap that needs such a distortion, or an order of the orbitals or charges.", "Spin–orbit coupling takes the ground state's density of states at the Fermi level from 0.57 to 0.30 per eV per atom. So large a change may come from a sharp peak, and is then unreliable.", "Spin–orbit coupling takes the ground state's largest spin moment from 0.45 to 0.30 μB."]}, "run_times": {"this_property": ["Our DFT code, r²SCAN+rVV10 single point with band energies, 5 runs (9 atoms, 8×8×8 k-mesh, spin-polarised): from 23 s (bands at 75 k-points) to 49 s (bands at 320 k-points) on 16 vCPUs, summing to 3.4 min.", "BoltzTraP2, band interpolation and Boltzmann transport, 3 runs (9 atoms, 13 bands): from 3 s (75 irreducible k-points) to 4 s (183 irreducible k-points) on 4 vCPUs (Intel Xeon), summing to 11 s.", "Together these used 55 vCPU-minutes."]}}